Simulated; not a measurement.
{"formula": "LiNO2·H2O", "space_group": "P2_1/c", "property": "large polarons", "method": {"name": "r²SCAN+rVV10, by Fröhlich's model and Feynman's solution of it, from the band masses, the Born charges and the vibrations at Γ, with the response to a field in r²SCAN", "program": "dft", "known_error": "In our tests on six simple semiconductors and halides, the electrons' coupling lay within 20% of the value that follows from measurements in five (listed by Devreese, arXiv:cond-mat/0004497) and was half of it in CuCl (whose measured phonon we took from memory), and holes, edges of d or f bands and compounds of Pb, Bi or Po weren't tested."}, "notes": ["Masses are in electron masses, at the polar phonons' energy from each band edge, and α is the Fröhlich coupling. The model leaves out short-range forces, which can trap a carrier whatever its α.", "Here k is in the reciprocal vectors of the cell that is given.", "The remaining notes are on the crystal's structure and ground state.", "The gap in r²SCAN+rVV10 is typically 20 to 30% too narrow, by our tests."], "caution": "Some of these results are doubtful; see the notes after them.", "values": {"electron_frohlich_coupling": 9.35, "electron_polaron_binding_meV": null, "electron_polaron_mass_m_e": null, "hole_frohlich_coupling": 9.39, "hole_polaron_binding_meV": null, "hole_polaron_mass_m_e": null, "mean_longitudinal_polar_phonon_meV": 71}, "structure": {"cell": {"a": 3.236, "b": 14.029, "c": 6.398, "beta": 109.63}, "sites": [["Li", "4e", 0.1178, 0.1652, 0.3577], ["N", "4e", 0.2474, 0.1395, 0.7703], ["H", "4e", 0.429, 0.5369, 0.2412], ["H", "4e", 0.5808, 0.6146, 0.434], ["O", "4e", 0.1035, 0.2174, 0.6776], ["O", "4e", 0.3148, 0.0782, 0.6438], ["O", "4e", 0.4654, 0.6058, 0.2717]], "relaxed_in": "r²SCAN+rVV10", "starting_structure": "a measured one from the Crystallography Open Database"}, "ground_state": {"method": "r²SCAN+rVV10", "program": "dft", "energy_above_hull_meV_per_atom": 78, "magnetic_order": "none"}, "notes_on_the_results": {"notes": ["ε∞ is 2.20 and ε₀ is 4.01, and 1/ε∞ − 1/ε₀, as a mean over directions, is 0.205. The longitudinal polar modes that screen most lie between 26 and 173 meV. One mean stands for them only roughly.", "Electrons, at the zone-boundary point k = (0.5, 0, 0): the conductivity mass is 6.4, and α uses ⟨√m⟩² = 9.7. Summed over the polar modes, α is 9.35, and with a mean phonon of 73 meV the length √(ħ/2mω) is 2.3 Å. The polaron is bound by 882 meV, and its mass is 2000. With the band's anisotropy, the coupling is taken to add to the polaron's mass as α = 12.24 would in a round band. By direction and band, the masses run from about 3.1 to 38 or more, so one mass stands for them only roughly. The polaron's binding and mass count as no value, since so strongly coupled a carrier may well trap itself and hop, which a large polaron's model doesn't describe.", "Holes, at a point near k = (0.36, 0.07, −0.68): the conductivity mass is 7.0, and α uses ⟨√m⟩² = 9.4. Summed over the polar modes, α is 9.39, and with a mean phonon of 72 meV the length √(ħ/2mω) is 2.4 Å. The polaron is bound by 879 meV, and its mass is 1400. With the band's anisotropy, the coupling is taken to add to the polaron's mass as α = 11.17 would in a round band. By direction and band, the masses run from about 4.0 to 26 or more, so one mass stands for them only roughly. The polaron's binding and mass count as no value, since so strongly coupled a carrier may well trap itself and hop, which a large polaron's model doesn't describe.", "The lowest vibration at Γ, at 34 cm⁻¹, is too near zero to tell whether the crystal would distort.", "The remaining notes are on the crystal's structure and ground state.", "Its volume ends 7% smaller than in the measured structure from which it began. The calculation leaves out thermal and zero-point expansion."]}, "run_times": {"this_property": ["r²SCAN+rVV10 finite-difference Γ-point phonons with their ground state (28 atoms, 36 k-points): 3.3 min on 16 vCPUs (AMD EPYC).", "r²SCAN DFPT permittivity and Born charges with their ground state (28 atoms, 36 k-points, further k-points of its own for the field's response): 14 s on 16 vCPUs (AMD EPYC).", "r²SCAN+rVV10 single point with band energies, 2 runs (28 atoms, 36 k-points): 16 s (bands at 105 k-points) and 35 s (bands at 393 k-points) on 16 vCPUs (Intel Xeon).", "r²SCAN+rVV10 single point with band energies (28 atoms, 36 k-points, bands at 1 k-point): 15 s on 4 vCPUs (Intel Xeon).", "Together these used 71 vCPU-minutes."]}}